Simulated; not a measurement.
{"formula": "TaZn", "space_group": "Cmme", "property": "orbital make-up of the electronic states", "method": {"name": "r²SCAN, with Löwdin's projections of the states", "program": "our DFT code", "known_error": "In our tests on 61 crystals, our DFT code and VASP agreed within 0.05 eV on a centre and 1 point on a share nine times in ten, but another choice of orbitals often changes a share by 10 to 60% of itself, and typically moves a centre by 0.1 eV, or by 0.3 for an early metal's d and 0.7 for a metal's p."}, "notes": ["Our DFT code projects the states on free atoms' orbitals, made orthogonal by Löwdin's method, and our own script averages over energy, so counts and shares are approximate.", "A shell's centre is the mean energy of the middle 80% of its filled states, over all its element's atoms, and its marks are the means around their 10% and 90% points. Its count includes its share of the bonds, so a formally empty shell has one too.", "In our tests against measurement (in arXiv:1505.05245 and arXiv:2007.11150), r²SCAN put the d states of Zn and Cd 1.6 to 3.2 eV too high.", "Energies are from the Fermi level, and states are counted down to −17 eV. A shell may have gaps between its marks, so its centre is a mean and needn't be a level. Weight in a distant band can pull a mark far out, and the centre too.", "Densities of states are of both spins, and are converged to about 5%, except beside narrow peaks and in dips. Those at the Fermi level are averaged over about 0.1 eV, so beside a steep edge they take in its tail.", "The rest of the states lies in shells that aren't named, such as most elements' outer s, or in no orbital, as between the atoms. Most metals' empty p shells aren't projected on, so their neighbours' counts and shares take in part of that weight.", "These states are calculated without spin–orbit coupling, which would split Ta 5d."], "structure": {"cell": {"a": 3.63, "b": 4.217, "c": 8.4}, "sites": [["Ta", "4g", 0, 0.25, 0.1376], ["Zn", "4g", 0, 0.25, 0.6112]], "relaxed_in": "r²SCAN", "starting_structure": "a calculated one from the Alexandria database"}, "values": {"filled_shells": {"Ta 5d": {"electrons_per_atom": 4.2, "centre_eV": -2.13, "lower_mark_eV": -4.4, "upper_mark_eV": -0.5}, "Zn 3d": {"electrons_per_atom": 9.9, "centre_eV": -7.68, "lower_mark_eV": -8.2, "upper_mark_eV": -7.2}}, "states_at_the_fermi_level_per_eV_per_atom": 0.36, "mean_states_per_eV_per_atom_in_ranges_from_the_fermi_level": {"−1.5 to 0 eV": 0.7, "−0.3 to 0 eV": 0.47, "0 to 0.3 eV": 0.44, "0 to 1.5 eV": 0.4}, "shares_at_the_fermi_level_percent": {"Ta 5d": 71, "Zn 3d": 1, "the rest": 28}, "states_at_the_fermi_level_per_eV_per_atom_of_its_element": {"Ta 5d": 0.51, "Zn 3d": 0.008}}, "ground_state": {"method": "r²SCAN", "program": "our DFT code", "energy_above_hull_meV_per_atom": 119, "magnetic_order": "none"}, "notes_on_the_results": {"notes": ["Within 1.5 eV of the Fermi level the density of states, per eV and atom and averaged over about 0.1 eV, is highest (0.83) at −0.65 eV. Within 1.5 eV of the Fermi level it is lowest (0.27) at +1.00 eV."]}, "run_times": {"this_property": ["Our DFT code, r²SCAN single point with density of states (4 atoms, 845 k-points, 4,608-point k-mesh for the density of states): 35 s on 4 vCPUs (Intel Xeon)."]}}